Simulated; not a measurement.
{"formula": "MgO", "crystal": "MgO", "space_group": "Fm-3m", "property": "how much a point defect lowers the lattice thermal conductivity", "of": {"defect": "a vacancy on O's site", "site": "4b (0.5, 0.5, 0.5)", "charge": 0, "unpaired_electrons": 0, "masses_amu": {"O": 16.0}, "1e20_per_cm3_as_percent_of_the_atoms": 0.092}, "series": ["Defects on O's site in MgO, at a charge of 0, as scatterers of heat", "A vacancy on O's site in MgO, at each charge, as a scatterer of heat", "A vacancy on O's site in different crystals, at a charge of 0, as a scatterer of heat"], "method": {"programs": "VASP 6.6.1 for the forces, phono3py 4.13 for three-phonon scattering and the Boltzmann equation, FourPhonon 1.3 for four-phonon scattering, and our own scripts for the sum over the three lowest branches, isotope scattering (by Tamura's formula), relaxations, force constants and T-matrix", "steps": ["The defect was relaxed in r²SCAN from only 3 starting structures, which ended within 0.01 eV of each other, and the lowest was kept, so a lower structure may have been missed. Its charge and spin were chosen to give a closed shell, and we haven't checked that this charge is the stable one at any Fermi level.", "It was relaxed in r²SCAN in supercells of 64 and 216 sites, and from r²SCAN's structure in HSE06 and in PBEsol in 64, each at that method's own lattice constants. Since one k-point can distort a defect in the small supercell, r²SCAN relaxed it there with 4 symmetric ones, and the force that one alone then leaves was taken out of the other two methods' relaxations. Its distances and stretching constants are given for the large supercell in r²SCAN, and for the small one in the other two.", "In each of those, force constants were calculated for the first neighbours of the vacant site, and for any far-moved or spin-bearing atoms and their neighbours, by moves of ±0.02 Å, with symmetry used for equivalent atoms. In r²SCAN's small supercell that was done for the nearest 18 atoms, out to about the second neighbours, and every method takes the outer ones' part from there. HSE06 and PBEsol take the change from the small supercell to the large one from r²SCAN. Further out, to about 8 Å, the change in the force constants comes from the defect's strain and the pure crystal's third-order constants.", "Each phonon's rate of scattering is the T-matrix's, which holds to all orders for one defect in an endless crystal (after Mingo and others, 2010). It's averaged over the defect's orientations, multiplied by the concentration, and added to the phonon's other rates. A rate that is given for a frequency is a weighted mean over the phonons within about 12% of it, each scaled to it as the fourth power (or within about 20% and as the square, for the pure crystal's). So near a sharp resonance it can be far from the rate at that very frequency. Mass and bonds interfere, so their separate parts don't add up to the whole. A resonance here is a frequency at which one scattering channel's phase shift rises through an odd multiple of π/2, where that channel scatters as strongly as it can. It may be sharp or very broad, and is counted only if the shift goes on by at least 0.1π before it falls back. The shifts are found with the crystal's spectrum smoothed over about 0.2% of its highest frequency, so a resonance that needs a sharper feature of that spectrum, such as a flat band's edge, isn't counted. In 200 tests on coarser grids of frequencies and wavevectors, 96% gave the same result within 3%. In the others the lowest resonance moved by up to 60%, or was found on only one grid.", "The pure crystal was relaxed in each method, at 0 K and with no thermal expansion. HSE06's was relaxed in r²SCAN with the hybrid's change in the forces and stress added, as found in a supercell of 64 atoms.", "Its harmonic force constants come from moving each atom by ±0.02 Å, in r²SCAN in a supercell of 216 atoms. HSE06's and PBEsol's are those, plus the method's own difference from r²SCAN in 64 atoms. Each supercell has one k-point, away from Γ, and a cutoff of 420 eV. The dipoles' long-range part has VASP's Born charges in PBEsol, and the electronic permittivity in r²SCAN from our DFT code. It's multiplied by 1.01 in HSE06 and 0.92 in PBEsol, as fitted to their distant force constants.", "Its third- and fourth-order constants were fitted to the forces in small, randomly shaken supercells, in r²SCAN and in PBEsol. HSE06 has no fit of its own. It takes r²SCAN's, with the third order multiplied by 0.98, the ratio of the two methods' cubic forces in one shaken supercell.", "The conductivity is the lattice's alone, with three-phonon, four-phonon and natural isotope scattering, and is a mean over directions unless one is named. Relaxation times were summed over a mesh of 29,791 wavevectors, except in the three lowest branches, which our own script summed over 6,000 distinct ones that crowd towards Γ. There the three- and four-phonon rates are interpolated, with the three-phonon ones near Γ calculated on meshes two and four times as fine. For longer waves than were calculated, both are taken to fall as the square of the frequency. What the full solution of the Boltzmann equation adds to the relaxation times' result was taken from a mesh of 9,261 wavevectors, and the tunnelling between branches was added."], "known_error": "This method missed our pass mark against measurements at 300 K. For 11 impurities that give few free carriers, r²SCAN's added thermal resistivity is typically off by a factor of 1.6, either way, where the mark was 1.5. The worst three are off by 2.5 to 3, and the conductivity itself typically by 22%. Of 21 pairs of their samples that differ clearly, 15 are in the right order. A twelfth impurity gave no result. No oxide is in that check. The change in the force constants is cut off beyond the nearest atoms, in every method alike. Against r²SCAN's own forces for a frozen sound wave, on ten dopants, that put the bonds' part of the scattering off by about 10% in the middle of the acoustic band, and by a typical factor of 1.5 (2.7 at worst) at the lowest frequencies tested, either way. Against published calculations of 12 defects, r²SCAN's added resistivity is within 40% for nine. For three shallow dopants it's about two to four times smaller than theirs, which we haven't explained."}, "results": {"r²SCAN": {"mean_conductivity_at_300_K_W_per_m_K": {"pure": 50.4, "1e17 per cm³": 50.4, "1e18 per cm³": 50.3, "1e19 per cm³": 49.9, "1e20 per cm³": 46.6, "1e21 per cm³": 31.7}, "defects_per_cm3_that_lower_it_by": {"a tenth": 1.4e+20, "half": "over 1e21"}, "with_1e20_defects_per_cm3": {"fall_at_300_K_percent": 7.4, "added_thermal_resistivity_at_300_K_m_K_per_kW": 1.6, "other_conductivities_W_per_m_K": {"at 200 K": {"pure": 81.8, "with_defects": 73.0}, "at 400 K": {"pure": 36.0, "with_defects": 34.1}, "at 600 K": {"pure": 22.3, "with_defects": 21.6}, "with boundaries that limit free paths to 20 nm, at 300 K": {"pure": 19.7, "with_defects": 18.6}, "with boundaries that limit free paths to 100 nm, at 300 K": {"pure": 32.9, "with_defects": 30.4}, "with boundaries that limit free paths to 1000 nm, at 300 K": {"pure": 44.2, "with_defects": 40.7}}, "below_which_half_of_the_heat_is_carried_by_relaxation_times_at_300_K": {"frequency_THz": {"pure": 6.9}, "free_path_nm": {"pure": 33}}, "mean_scattering_rates_of_phonons_at_300_K_per_ns": {"2 THz": {"by_the_defects": 0.23, "in_the_pure_crystal": 55}, "3 THz": {"by_the_defects": 1.0, "in_the_pure_crystal": 140}, "4 THz": {"by_the_defects": 3.0, "in_the_pure_crystal": 300}, "6 THz": {"by_the_defects": 15, "in_the_pure_crystal": 330}, "8 THz": {"by_the_defects": 47, "in_the_pure_crystal": 370}, "12 THz": {"by_the_defects": 52, "in_the_pure_crystal": 540}}}, "lowest_resonance": "none up to 14 THz, below which over 90% of the pure crystal's heat is carried", "the_neighbours_of_the_empty_site": [{"to": "6 Mg", "distance_Å": 2.11}], "O's_neighbours_in_the_pure_crystal": [{"to": "6 Mg", "distance_Å": 2.1, "stretching_constant_eV_per_Å2": 1.4}]}, "HSE06": {"mean_conductivity_at_300_K_W_per_m_K": {"pure": 51.2, "1e17 per cm³": 51.2, "1e18 per cm³": 51.2, "1e19 per cm³": 50.8, "1e20 per cm³": 47.3, "1e21 per cm³": 32.0}, "defects_per_cm3_that_lower_it_by": {"a tenth": 1.4e+20, "half": "over 1e21"}, "with_1e20_defects_per_cm3": {"fall_at_300_K_percent": 7.6, "added_thermal_resistivity_at_300_K_m_K_per_kW": 1.6, "other_conductivities_W_per_m_K": {"at 200 K": {"pure": 83.3, "with_defects": 74.1}, "at 400 K": {"pure": 36.7, "with_defects": 34.7}, "at 600 K": {"pure": 22.6, "with_defects": 21.9}, "with boundaries that limit free paths to 20 nm, at 300 K": {"pure": 19.8, "with_defects": 18.6}, "with boundaries that limit free paths to 100 nm, at 300 K": {"pure": 33.2, "with_defects": 30.5}, "with boundaries that limit free paths to 1000 nm, at 300 K": {"pure": 44.8, "with_defects": 41.1}}, "below_which_half_of_the_heat_is_carried_by_relaxation_times_at_300_K": {"frequency_THz": {"pure": 6.8}, "free_path_nm": {"pure": 34}}, "mean_scattering_rates_of_phonons_at_300_K_per_ns": {"2 THz": {"by_the_defects": 0.23, "in_the_pure_crystal": 53}, "3 THz": {"by_the_defects": 1.1, "in_the_pure_crystal": 130}, "4 THz": {"by_the_defects": 3.1, "in_the_pure_crystal": 290}, "6 THz": {"by_the_defects": 16, "in_the_pure_crystal": 330}, "8 THz": {"by_the_defects": 49, "in_the_pure_crystal": 370}, "12 THz": {"by_the_defects": 54, "in_the_pure_crystal": 540}}}, "lowest_resonance": "none up to 14 THz, below which over 90% of the pure crystal's heat is carried", "the_neighbours_of_the_empty_site": [{"to": "6 Mg", "distance_Å": 2.11}], "O's_neighbours_in_the_pure_crystal": [{"to": "6 Mg", "distance_Å": 2.1, "stretching_constant_eV_per_Å2": 1.3}]}, "PBEsol": {"mean_conductivity_at_300_K_W_per_m_K": {"pure": 50.5, "1e17 per cm³": 50.5, "1e18 per cm³": 50.5, "1e19 per cm³": 50.1, "1e20 per cm³": 46.5, "1e21 per cm³": 30.8}, "defects_per_cm3_that_lower_it_by": {"a tenth": 1.3e+20, "half": "over 1e21"}, "with_1e20_defects_per_cm3": {"fall_at_300_K_percent": 8.1, "added_thermal_resistivity_at_300_K_m_K_per_kW": 1.7, "other_conductivities_W_per_m_K": {"at 200 K": {"pure": 81.1, "with_defects": 71.7}, "at 400 K": {"pure": 36.2, "with_defects": 34.1}, "at 600 K": {"pure": 22.3, "with_defects": 21.5}, "with boundaries that limit free paths to 20 nm, at 300 K": {"pure": 20.0, "with_defects": 18.8}, "with boundaries that limit free paths to 100 nm, at 300 K": {"pure": 33.5, "with_defects": 30.7}, "with boundaries that limit free paths to 1000 nm, at 300 K": {"pure": 44.8, "with_defects": 40.9}}, "below_which_half_of_the_heat_is_carried_by_relaxation_times_at_300_K": {"frequency_THz": {"pure": 6.9}, "free_path_nm": {"pure": 30}}, "mean_scattering_rates_of_phonons_at_300_K_per_ns": {"2 THz": {"by_the_defects": 0.25, "in_the_pure_crystal": 55}, "3 THz": {"by_the_defects": 1.1, "in_the_pure_crystal": 150}, "4 THz": {"by_the_defects": 3.2, "in_the_pure_crystal": 290}, "6 THz": {"by_the_defects": 17, "in_the_pure_crystal": 310}, "8 THz": {"by_the_defects": 46, "in_the_pure_crystal": 350}, "12 THz": {"by_the_defects": 54, "in_the_pure_crystal": 550}}}, "lowest_resonance": "none up to 14 THz, below which over 90% of the pure crystal's heat is carried", "the_neighbours_of_the_empty_site": [{"to": "6 Mg", "distance_Å": 2.12}], "O's_neighbours_in_the_pure_crystal": [{"to": "6 Mg", "distance_Å": 2.1, "stretching_constant_eV_per_Å2": 1.3}]}}, "agreement": "At 300 K, 1e20 of these defects per cm³ lower the mean conductivity by 7.4% in r²SCAN, 7.6% in HSE06 and 8.1% in PBEsol. So the methods agree closely on the added resistivity, whose largest value is 1.10 times the smallest. None of them has a resonance in the range that was searched.", "structure": {"host": {"cell_in_Å": {"r²SCAN": {"a": 4.193}, "HSE06": {"a": 4.197}, "PBEsol": {"a": 4.208}}, "sites_in_r²SCAN": [["Mg", "4a", 0.0, 0.0, 0.0], ["O", "4b", 0.5, 0.5, 0.5]], "starting_structure": "a measured one from the Crystallography Open Database"}, "nearby_atoms_in_r²SCAN_in_Å_from_the_empty_site_with_x_along_a_and_y_in_the_plane_of_a_and_b": [["Mg", 0.0, 0.0, -2.11], ["Mg", 0.0, -2.11, 0.0], ["Mg", 2.11, 0.0, 0.0], ["Mg", 0.0, 0.0, 2.11], ["Mg", -2.11, 0.0, 0.0], ["Mg", 0.0, 2.11, 0.0], ["O", 2.1, 2.1, 0.0], ["O", -2.1, -2.1, 0.0], ["O", -2.1, 0.0, -2.1], ["O", 0.0, 2.1, -2.1], ["O", 2.1, 0.0, 2.1], ["O", 0.0, -2.1, 2.1], ["O", 2.1, -2.1, 0.0], ["O", 0.0, -2.1, -2.1], ["O", 2.1, 0.0, -2.1], ["O", -2.1, 2.1, 0.0], ["O", -2.1, 0.0, 2.1], ["O", 0.0, 2.1, 2.1]]}, "notes": {"on all the methods": ["These values are for this defect alone, spread at random, with no clusters or precipitates. The higher concentrations may be far more than the crystal can dissolve.", "Spin–orbit coupling is left out.", "In r²SCAN, the added resistivity at 1e20 per cm³ changes by 0.71% without the finest mesh of wavevectors, by relaxation times, and by 16% if the second neighbours' own force constants come from the strain alone. So the change in the bonds reaches far, and some of it probably lies beyond the atoms that were moved.", "The pure crystal's own force constants and scattering rates were calculated once beforehand, in 138 core-hours, which the runs below leave out."]}, "run_times": ["r²SCAN relaxation in VASP, 4 runs (63 to 215 atoms): 200 to 455 s each on 32 vCPUs (AMD EPYC, Intel Xeon).", "r²SCAN relaxation in VASP (63 atoms): 47 s on 16 vCPUs (AMD EPYC).", "r²SCAN force constants in VASP (63 atoms): 349 s on 16 vCPUs (AMD EPYC).", "the change in the force constants, and the supercell's stability, 4 runs: 2 to 3 s each on 4 vCPUs (AMD EPYC).", "r²SCAN force constants in VASP (215 atoms): 1,140 s on 32 vCPUs (AMD EPYC).", "the T-matrix, and the Boltzmann equation in phono3py, 3 runs: 245 to 772 s each on 16 vCPUs (AMD EPYC, Intel Xeon).", "the scattering's phase shifts, for any resonances, 3 runs: 69 to 72 s each on 16 vCPUs (Intel Xeon).", "HSE06 relaxation in VASP (63 atoms): 188 s on 16 vCPUs (AMD EPYC).", "HSE06 force constants in VASP (63 atoms): 385 s on 16 vCPUs (Intel Xeon).", "PBEsol relaxation in VASP (63 atoms): 38 s on 16 vCPUs (AMD EPYC).", "PBEsol force constants in VASP (63 atoms): 78 s on 16 vCPUs (Intel Xeon)."]}